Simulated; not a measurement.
{"formula": "CoTaSe4", "space_group": "Pmn2_1", "property": "electric field gradients and quadrupole couplings", "method": {"name": "r²SCAN+rVV10", "program": "dft", "known_error": "In our tests on 74 crystals, 83 quadrupole couplings of various elements lay typically 10% from the measured ones, and within 25% four times in five, though small ones can be far off."}, "notes": ["The gradients are for atoms at rest. Vzz is the tensor's principal value of largest size. A coupling is the size of eQVzz/h, for the isotope's tabulated quadrupole moment Q (Stone, IAEA, INDC(NDS)-0833, 2021). A site's number counts its element's sites in the structure's order.", "Spin–orbit coupling is left out, which can move the gradients at and beside Ta. In our tests it moved some heavy elements' by next to nothing, and Bi's in Bi₂Se₃ by over half."], "caution": "The crystal's structure or ground state is in some doubt; see the notes after the results.", "structure": {"cell": {"a": 3.489, "b": 11.709, "c": 12.28}, "sites": [["Co", "2a", 0, 0.0311, 0], ["Co", "2a", 0, 0.2359, 0.4927], ["Ta", "2a", 0, 0.5553, 0.994], ["Ta", "2a", 0, 0.7598, 0.4994], ["Se", "2a", 0, 0.0587, 0.4008], ["Se", "2a", 0, 0.1774, 0.861], ["Se", "2a", 0, 0.3543, 0.1129], ["Se", "2a", 0, 0.3818, 0.632], ["Se", "2a", 0, 0.5588, 0.3818], ["Se", "2a", 0, 0.7097, 0.8627], ["Se", "2a", 0, 0.854, 0.0916], ["Se", "2a", 0, 0.9149, 0.6304]], "relaxed_in": "r²SCAN+rVV10", "starting_structure": "a guess, made by putting other elements into another crystal's structure, and relaxing or resizing it with learned potentials"}, "values": {"sites": {"Co1": {"Vzz_1e21_V_per_m2": -0.33, "asymmetry": 0.12, "Vzz_axis": "at 88° to its shortest bond (to Se)", "isotope": "59Co", "quadrupole_coupling_size_MHz": 3.37, "highest_NQR_line_MHz": 0.72}, "Co2": {"Vzz_1e21_V_per_m2": -0.43, "asymmetry": 0.79, "Vzz_axis": "at 82° to its shortest bond (to Se)", "isotope": "59Co", "quadrupole_coupling_size_MHz": 4.35, "highest_NQR_line_MHz": 0.869}, "Ta1": {"Vzz_1e21_V_per_m2": -14.8, "asymmetry": 0.07, "isotope": "181Ta", "quadrupole_coupling_size_MHz": 1134, "highest_NQR_line_MHz": 243}, "Ta2": {"Vzz_1e21_V_per_m2": -15.0, "asymmetry": 0.09, "isotope": "181Ta", "quadrupole_coupling_size_MHz": 1152, "highest_NQR_line_MHz": 247}, "Se1": {"Vzz_1e21_V_per_m2": -9.05, "asymmetry": 0.12}, "Se2": {"Vzz_1e21_V_per_m2": 14.9, "asymmetry": 0.15}, "Se3": {"Vzz_1e21_V_per_m2": -5.11, "asymmetry": 0.37}, "Se4": {"Vzz_1e21_V_per_m2": 14.7, "asymmetry": 0.16}, "Se5": {"Vzz_1e21_V_per_m2": -5.59, "asymmetry": 0.28}, "Se6": {"Vzz_1e21_V_per_m2": -20.4, "asymmetry": 0.09}, "Se7": {"Vzz_1e21_V_per_m2": -9.28, "asymmetry": 0.19}, "Se8": {"Vzz_1e21_V_per_m2": -19.8, "asymmetry": 0.11}}}, "ground_state": {"method": "r²SCAN+rVV10", "program": "dft", "energy_above_hull_meV_per_atom": 0, "magnetic_order": "none"}, "notes_on_the_results": {"notes": ["By Löwdin's projections, Co1's d orbitals hold 7.84 electrons, and dxy + dx²−y² − (dxz + dyz)/2 − dz² is −0.02, with z along the axis of Vzz; Co2's d orbitals hold 7.84 electrons, and dxy + dx²−y² − (dxz + dyz)/2 − dz² is −0.02, with z along the axis of Vzz. These counts move charge from anions to cations, so they compare only between sites with like neighbours, and to about 0.03 electron. A positive imbalance makes Vzz more positive, but uneven p orbitals, which aren't counted, often outweigh it.", "At Ta1, Ta2, Se1, Se2, Se3, Se4, Se5, Se6, Se7 and Se8, a coarser mesh of k-points may change the gradient by up to a quarter, or by 0.04 × 10²¹ V/m² where it is small.", "The remaining notes are on the crystal's structure and ground state.", "The ground state's bands, in r²SCAN+rVV10, touch or overlap only slightly, and that functional can close a real gap."]}, "run_times": {"this_property": ["r²SCAN+rVV10 single point with electric field gradients, 2 runs (24 atoms): 63 s (180 k-points) and 1.8 min (384 k-points) on 16 vCPUs (AMD EPYC).", "r²SCAN+rVV10 single point (24 atoms, 180 k-points): 84 s on 16 vCPUs (AMD EPYC).", "Together these used 68 vCPU-minutes."]}}